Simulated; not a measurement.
{"property": "XPS core-level shifts at a defect", "host": "4H-SiC", "formula": "SiC", "space_group": "P6_3mc", "defect": "Be on a site of Si next to F on a site of C", "symbol": "Be_Si–F_C(-1)", "charge": -1, "series": ["Core-level shifts of F in 4H-SiC", "Core-level shifts of Be in 4H-SiC", "Core-level shifts of the host's atoms around a guest on a site of Si next to F on a site of C in 4H-SiC"], "method": "Every value is calculated by DFT, and not measured, in the plane-wave PAW program VASP 6.6.1. The cell has 160 sites, on a lattice from r²SCAN in our DFT code, with one mean-value k-point, a cutoff of 410 eV and the PAW files Be_GW, C, F and Si_GW. The start is the lowest state of this charge in an earlier search of many sites, shapes and spins, in r²SCAN and HSE06. Its relaxation is in the meta-GGA r²SCAN, as a closed shell. That state's bonds, charges and core levels are used to choose at most three atoms, within 5.5 Å of the defect. On that structure, r²SCAN, the screened hybrid HSE06 and the GGA PBEsol give each one's binding energy as the difference of two total energies (ΔSCF), without and with a whole core hole. Its electron leaves the cell, the valence electrons relax, and the atoms and the other core electrons are held. The hole has no spin, and there is no spin–orbit coupling. Such an energy holds a constant of the PAW file, so only its shift is given, from a reference in the same supercell. Our own code aligns each cell with the perfect one by its far atoms' core levels, and takes out the potential of a charged defect's images, as Kumagai and Oba's point charges (Phys. Rev. B 89, 195205) in the crystal's calculated static permittivity. Bader charges are from critic2, with the smooth valence density summed in the whole density's basins, so they can differ from all-electron ones. The warm-ups start from neutral atoms' density, which in a charged cell draws a harmless warning from VASP's mixer (BRMIX).", "definitions": "A positive shift is to a higher binding energy. It's that between two peaks of one sample, with one Fermi level, in the limit of few defects. A defect that moves the Fermi level also moves all the peaks together, which isn't counted. A charged defect's own potential is counted, with no screening by free carriers or by a nearby defect of the other sign. The initial-state part is from the Kohn–Sham core level in the ground state, and the screening part is the rest, which is negative where the electrons screen the hole better than at the reference. The final state is the one that an SCF with a closed shell reached, and there are no satellites, widths or intensities. Few atoms lie beside a dilute defect, so a shift doesn't show that its peak could be seen. A small v is a vacancy.", "lab_check": "This method missed its lab check, whose mark was a mean miss of 25%. On 36 shifts of a host's atom with one or two known bonds changed, r²SCAN's mean miss was 0.63 eV, or 56% of the measured shifts' mean size (59% in HSE06 and 52% in PBEsol). Of the 34 that were measured at 0.3 eV or more, it gave 33 the right sign and 1 almost no shift, but it gave the smaller shift of Si–H in silicon the wrong sign. All are lines of O, C, Si, Ge or As, so no metal's line was checked, and none was measured at a lone defect in a bulk crystal. They are of the same bond at a surface, at an interface or in a film, where its strain, screening and charge differ. Our shift was too large in 13 of the 14 where our defect was charged (mostly O–H), and too small in 15 of the 22 where it was neutral. On 6 shifts between two forms of a guest, mostly in heavily doped or implanted samples, r²SCAN's mean miss was 2.55 eV (89%), with every sign right. Most of that miss is from two shifts in SiO₂ between forms of opposite charge, which it made about 2.5 times too large.", "known_error": "In our tests in r²SCAN, a cell about twice as large moved 35 shifts at 16 charged defects by a mean 0.02 eV (1.5% of their mean size) and at most 0.08, and 12 shifts at 6 neutral ones by a mean 0.04 eV (6%) and at most 0.15, at a deep defect in silicon. A cutoff of 600 eV with harder PAW files for the light elements moved 20 shifts by a mean 0.01 eV (0.7%). Like atoms' core levels in the perfect cells differ by up to 0.04 eV, and mostly by under 0.01, so a shift of under 0.1 eV means little. Searching 61 defects again, with three times the random moves, found a lower state at 7 of their 183 stable charges (4%).", "notes": ["For Be 1s, r²SCAN's initial-state shifts are rough, and so are its screening parts. The whole shifts aren't affected.", "In our tests on a few gas molecules, the frozen core of this PAW file for Si made Si 2p shifts about 10% larger than all-electron ΔSCF's in PySCF with bonds to F or Cl, and about 20% with bonds to O."], "lines": [{"line": "F 1s", "atom": "F1", "which": "the defect's own F", "neighbours_in_r²SCAN": "1 Si at 1.67 Å and 1 Be at 1.93 Å", "Bader_charge_in_r²SCAN_e": -0.96, "against": "the line of F_C(+1) in the same crystal", "shift_eV": {"r²SCAN": -1.81, "HSE06": -1.83, "PBEsol": -1.72}, "agreement_between_methods": "The three methods agree on the sign. They span 0.11 eV, or 6% of their mean size.", "parts_in_r²SCAN_eV": {"initial_state": -1.88, "screening": 0.07}, "alignment_and_images_included_in_r²SCAN_eV": -0.75, "reference_sites_in_r²SCAN": [{"neighbours": "2 Si at 1.79 to 1.80 Å", "Bader_charge_e": -0.99}]}, {"line": "Be 1s", "atom": "Be2", "which": "the defect's own Be", "neighbours_in_r²SCAN": "3 C at 1.81 to 1.86 Å and 1 F at 1.93 Å", "Bader_charge_in_r²SCAN_e": 1.65, "against": "the line of Be_Si(-2) in the same crystal", "shift_eV": {"r²SCAN": 1.32, "HSE06": 1.33, "PBEsol": 1.27}, "agreement_between_methods": "The three methods agree on the sign. They span 0.06 eV, or 5% of their mean size.", "alignment_and_images_included_in_r²SCAN_eV": 0.34, "reference_sites_in_r²SCAN": [{"neighbours": "4 C at 1.90 to 1.91 Å", "Bader_charge_e": 1.64}]}, {"line": "Si 2p", "atom": "Si3", "which": "the Si whose bonds the defect changes most, or one of several such, which is on or near a site of its own, 1.7 Å from the nearest part of the defect", "neighbours_in_r²SCAN": "1 F at 1.67 Å and 3 C at 1.83 to 1.86 Å", "Bader_charge_in_r²SCAN_e": 2.85, "against": "the line of Si on the same kind of site in the perfect crystal", "shift_eV": {"r²SCAN": 0.64, "HSE06": 0.65, "PBEsol": 0.55}, "shift_from_the_mean_line_of_all_its_sites_eV": {"r²SCAN": 0.63, "HSE06": 0.63, "PBEsol": 0.53}, "agreement_between_methods": "The three methods agree on the sign. They span 0.10 eV, or 16% of their mean size.", "parts_in_r²SCAN_eV": {"initial_state": 0.47, "screening": 0.17}, "alignment_and_images_included_in_r²SCAN_eV": -0.4, "reference_sites_in_r²SCAN": [{"is_this_atom's": true, "share": 0.5, "neighbours": "4 C at 1.88 to 1.89 Å", "Bader_charge_e": 2.74, "shift_from_the_mean_eV": -0.02}, {"share": 0.5, "neighbours": "4 C at 1.89 to 1.90 Å", "Bader_charge_e": 2.73, "shift_from_the_mean_eV": 0.02}]}], "structure_in_r²SCAN": {"shape": "One F lies 0.83 Å from a 4-fold site of C, with 1 Si at 1.67 Å and 1 Be at 1.93 Å. One Be lies 0.31 Å from a 4-fold site of Si, with 3 C at 1.81 to 1.86 Å and 1 F at 1.93 Å. Those two atoms are 1.93 Å apart. The site of C that holds F is of kind 2 of 2, which has 4 Si at 1.89 Å in the perfect crystal. The site of Si that holds Be is of kind 2 of 2, which has 4 C at 1.89 to 1.90 Å in the perfect crystal.", "largest_force_eV_per_Å": 0.03, "triplet_above_the_closed_shell_at_this_structure_and_k_point_eV": 2.28, "nearest_and_most_shifted_atoms": {"columns": "atom, x, y and z (Å from the defect's middle), Bader charge (e), and initial-state shift (eV; Be 1s, C 1s, F 1s and Si 2p) from its own site in the perfect crystal, or for one of the defect's own atoms from its reference", "rows": ["F1 0.638 -0.371 -0.621 -0.96 -1.88", "Be2 -0.638 0.371 0.622 +1.65 +0.95", "Si3 1.076 -0.615 -2.213 +2.85 +0.47", "C4 -0.404 2.026 -0.063 -2.77 -1.34", "C5 -1.963 -0.653 -0.065 -2.76 -1.34", "C6 -0.354 0.208 2.451 -2.76 -1.03", "Si7 1.331 -2.371 0.680 +2.05 -0.27", "Si8 2.731 0.039 0.681 +2.04 -0.29", "C9 -0.424 -1.564 -2.650 -2.75 -0.39", "C10 1.148 1.158 -2.648 -2.75 -0.38", "Si11 -1.899 2.880 0.565 +2.73 -0.64", "Si12 -3.451 0.213 0.563 +2.73 -0.62", "Si13 -1.937 -0.653 -1.918 +2.74 -0.50", "Si14 -0.396 2.013 -1.916 +2.74 -0.49", "Si15 -1.875 -0.655 3.073 +2.73 -0.53", "Si16 -0.364 1.955 3.075 +2.73 -0.54", "Si17 -1.884 -2.377 0.572 +2.72 -0.57", "Si18 1.130 2.821 0.573 +2.72 -0.58"]}, "references": {"Be_Si(-2)": "One Be lies on a 4-fold site of Si, with 4 C at 1.90 to 1.91 Å. The site of Si that holds Be is of kind 2 of 2, which has 4 C at 1.89 to 1.90 Å in the perfect crystal.", "F_C(+1)": "One F lies 0.86 Å from a 4-fold site of C, with 2 Si at 1.79 to 1.80 Å. The site of C that holds F is of kind 2 of 2, which has 4 Si at 1.89 Å in the perfect crystal."}, "primitive_cell_Å": ["3.0779 0.0000 0.0000", "-1.5390 2.6655 0.0000", "0.0000 0.0000 10.0772"], "supercell_matrix": [[0, 4, 0], [2, -1, -1], [-5, -2, 0]], "nearest_image_Å": 12.3}, "run_times": ["r²SCAN relaxation in VASP, with core levels and a triplet's single point, 3 runs (160 atoms): 433 to 634 s each on 16 vCPUs (AMD EPYC).", "r²SCAN relaxation of the perfect cell in VASP, with core levels and Bader charges (160 atoms): 369 s on 16 vCPUs (AMD EPYC).", "r²SCAN single point in VASP, and its Bader charges in critic2, 4 runs (160 atoms): 179 to 228 s each on 16 vCPUs (AMD EPYC, Intel Xeon).", "r²SCAN single points without a core hole and with each, in VASP, from a semilocal warm-up, 5 runs (160 atoms): 379 to 752 s each on 16 vCPUs (AMD EPYC, Intel Xeon).", "HSE06 single point without a core hole, in VASP, from a semilocal warm-up, 4 runs (160 atoms): 336 to 651 s each on 16 vCPUs (AMD EPYC, Intel Xeon).", "HSE06 single point with a core hole, in VASP, from a semilocal warm-up, 9 runs (160 atoms): 361 to 755 s each on 16 vCPUs (AMD EPYC, Intel Xeon).", "PBEsol single points without a core hole and with each, in VASP, from a semilocal warm-up, 5 runs (160 atoms): 191 to 345 s each on 16 vCPUs (AMD EPYC, Intel Xeon).", "PBEsol single point without a core hole, in VASP, from a semilocal warm-up (160 atoms): 72 s on 16 vCPUs (AMD EPYC)."]}